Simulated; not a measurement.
{"property": "migration barrier of a dopant or an impurity", "host": "InGaAs2", "host_structure": "ordered zinc-blende", "guest": "Zn", "defect": "interstitial Zn", "charge": 2, "unpaired_electrons": 0, "choice_of_charge": "A rough first look in r²SCAN tried the charges +2 and 0. This one was taken as the lowest of those over part of the gap. It needn't be the stable one at a given Fermi level.", "definition": "The highest point of the lowest path that was found on which the guest can travel without end in at least one direction, counted from the defect's lowest form (a form is a relaxed local minimum), at a fixed charge and spin. As for diffusion in equilibrium, the path needn't pass through that form, though a guest that starts there has to get out of it first. The guest may take a host atom's site while that atom stays beside it (within 3.3 Å for the lowest form, unless the path has a lower one, and about 4.7 Å on the way, or 0.3 Å more in the larger cell). It leaves out the energy to form the defect, and any trapping at others.", "method": "Plane-wave PAW DFT in our DFT code, on the host's r²SCAN lattice, with the supercell fixed and all atoms free. Forms were relaxed from many starts and joined by climbing-image elastic bands, in r²SCAN at 420 eV, in 64 sites with 2×2×2 k-points. The search then went on from its low forms and hops in 144 sites with one mean-value k-point. In all it took 67 relaxations and 17 bands in r²SCAN. r²SCAN's barrier is from single points on the deciding structures, at 520 eV with 2×2×2 k-points. HSE06's adds to each of those the change from r²SCAN to HSE06 in the 64-site cell, where both relaxed the forms and the bands. HSE06 had no search of its own. The barrier has no spin polarisation. Single points at 420 eV, with the searches' k-points, then tested the lowest form and the highest saddle against r²SCAN's triplet and, if that lay under 2.5 eV above, against a start with opposite spins. Warnings about magnetism can come from those. A charged cell has a uniform background, and no correction, which would nearly cancel in a barrier. There is no zero-point, thermal, spin–orbit or added dispersion term.", "known_errors": "Against measured barriers of interstitials, r²SCAN missed 13 in covalent semiconductors, mostly silicon, by 0.11 eV on average (at worst 0.75 too low); 5 of H, Li and He in TiO₂, SnO₂ and In₂O₃ by 0.42 eV on average (at worst 1.15 too low); and 10 loosely measured ones, most in nitrides, by 0.43 eV on average (at worst 1.15 too low). HSE06 did about as well. None was of a halogen or in HfO₂, ZrO₂ or Al₂O₃, and a measured barrier can include trapping or be along a harder direction. The search can miss a lower form or path. A second one, with other random starts and twice the effort, moved 3 of 97 barriers by over 0.1 eV. VASP, on the same structures, came within 0.02 eV of 18 r²SCAN barriers of closed-shell defects in hosts with a gap, on average, and 0.11 at worst.", "migration_barrier_eV": {"r2SCAN": 0.72, "HSE06": 0.72}, "r2SCAN_barrier_is_for_travel": "within the (0 0 1) plane", "directions": {"about": "These are r²SCAN's as relaxed, and those by extent count from form A. Directions and planes are in the conventional cell, and stand for their equivalents, which together may span more dimensions than one path does. All but the lowest had a lighter search, and so are upper bounds.", "r2SCAN_barriers_by_extent_of_travel_eV": {"within the (0 0 1) plane": 0.71, "in all three dimensions": 0.78}}, "path": {"about": "Structures and energies here are r²SCAN's as relaxed, before the final single points, and energies count from form A. A letter stands for all of a form's copies by symmetry, and a hop may be taken either way. Up to five of the lowest forms are listed, with those on the path. Other atoms than those named may lie well off their sites.", "forms": {"A": {"r2SCAN_energy_eV": 0.0, "is": "Zn between the sites. Nearest to the guest are 4 As at 2.52 Å, 4 Ga at 3.05 Å and 2 In at 3.08 Å."}, "B": {"r2SCAN_energy_eV": 0.22, "is": "Zn between the sites. Nearest to the guest are 4 As at 2.60 Å, 2 Ga at 3.06 Å and 4 In at 3.06 Å."}, "C": {"r2SCAN_energy_eV": 0.8, "is": "Zn on a site of Ga, with a displaced Ga atom 2.9 Å from it. Nearest to the guest are 2 As at 2.42 Å, 2 As at 2.66 Å and 1 Ga at 2.92 Å."}}, "hops": [{"hop": 1, "between": ["A", "A"], "largest_moves": "Zn by 4.2 Å", "r2SCAN_energies_along_it_eV": [0.0, 0.19, 0.4, 0.61, 0.71, 0.61, 0.4, 0.19, 0.0], "is_the_highest": true}], "a_sequence_of_hops_that_repeats": [1], "at_the_highest_saddle": "Nearest to the guest are 1 As at 2.58 Å, 2 Ga at 2.62 to 2.63 Å, 2 In at 2.86 Å and 4 As at 2.90 to 2.91 Å."}, "r2SCAN_as_relaxed_by_sites_in_the_supercell_eV": {"64": 0.71, "144": 0.71, "64, for the larger cell's form and saddle": 0.71}, "structures": {"about": "The cells are the host's r²SCAN ones. The atoms are those within 4.5 Å of the guest, in Å from it, as r²SCAN relaxed them. The saddle needn't lie beside the lowest form.", "space_group": "P-4m2 (115)", "conventional_cell_ang": [[4.153, 0.0, 0.0], [0.0, 4.153, 0.0], [0.0, 0.0, 5.924]], "supercell_ang": [[12.458, 0.0, 11.847], [0.0, 12.458, 11.847], [0.0, -12.458, 11.847]], "lowest_form": ["Zn 0.00 0.00 0.00", "As -2.11 0.00 1.37", "As 0.00 -2.11 -1.38", "As 2.11 0.00 1.37", "As 0.00 2.11 -1.37", "Ga 2.16 -2.15 0.00", "Ga -2.16 -2.16 0.00", "Ga -2.16 2.16 0.00", "Ga 2.16 2.16 0.00", "In 0.00 0.00 3.08", "In 0.00 0.00 -3.08"], "highest_saddle": ["Zn 0.00 0.00 0.00", "As 0.00 0.00 2.58", "Ga 0.00 2.28 1.30", "Ga 0.00 -2.28 1.30", "In 2.14 0.00 -1.90", "In -2.14 0.00 -1.90", "As 2.04 2.06 -0.17", "As -2.04 -2.07 -0.17", "As -2.04 2.07 -0.17", "As 2.04 -2.07 -0.17", "As 0.00 0.00 -3.43"]}, "warnings_in_any_run_including_those_set_aside": {"cutoff_below_recommended": "The cutoff of 420 eV is below the recommended 500 eV.", "lost_moment": "An atom or the cell lost its initial magnetic moment."}, "run_times": ["a first look at one charge, with several r²SCAN relaxations side by side, in our DFT code (65 atoms): 914 s on 16 vCPUs (AMD EPYC).", "a stretch of the search, which is many r²SCAN relaxations and elastic bands, in our DFT code, 3 runs (65 to 145 atoms): 2,910 to 6,285 s each on 16 vCPUs (AMD EPYC).", "r²SCAN single point, in our DFT code, 2 runs (65 atoms): 75 to 94 s each on 16 vCPUs (AMD EPYC).", "r²SCAN single point, at the higher cutoff and on the finer mesh, in our DFT code, 3 runs (145 atoms): 335 to 351 s each on 16 vCPUs (AMD EPYC).", "relaxations in r²SCAN and then in HSE06, in our DFT code (65 atoms): 355 s on 16 vCPUs (AMD EPYC).", "elastic bands in r²SCAN and then in HSE06, with their ends' relaxations, in our DFT code, 2 runs (65 atoms): 1,539 to 1,592 s each on 16 vCPUs (AMD EPYC).", "elastic bands in r²SCAN and then in HSE06, with their ends' relaxations, in our DFT code, 2 runs (65 atoms): 1,169 to 1,325 s each on 32 vCPUs (AMD EPYC).", "HSE06 single point, in our DFT code (65 atoms): 339 s on 16 vCPUs (AMD EPYC).", "r²SCAN single points that test a closed shell against spin-polarised states, in our DFT code (145 atoms): 654 s on 16 vCPUs (AMD EPYC).", "r²SCAN and HSE06 single points that test a closed shell against spin-polarised states, in our DFT code, 2 runs (65 atoms): 2,059 to 2,086 s each on 16 vCPUs (AMD EPYC)."]}